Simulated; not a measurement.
{"conductor": "WC (WC type)", "boundary": "(20-21) twin boundary", "disorientation_deg": 48, "series": ["The resistance of grain boundaries in WC (WC type): twins by 180° on planes through [1-210]", "The resistance of grain boundaries in WC (WC type): twins by 180° about the boundary's normal", "The resistance of the (20-21) twin boundary in WC type conductors"], "method": "Landauer transmission at zero bias between two semi-infinite perfect crystals, from plane-wave PAW DFT in our DFT code, in r²SCAN, PBEsol, LAK (the meta-GGA of Lebeda, Aschebrock and Kümmel) and PBEsol+SOC (with spin–orbit coupling), all on one structure. The junction's potential comes from a slab of 122 atoms, with about 25 Å or more of each crystal, k-points that span 57 Å or more, Fermi–Dirac occupations at 300 K and no search for lower electronic states. Each crystal's potential comes from a bulk run of its own. The plane waves fade out smoothly around 390 eV in r²SCAN, 390 eV in PBEsol, 570 eV in LAK and 390 eV in PBEsol+SOC. The conductance per area, G, is averaged over the electrons' energies at 300 K, with the atoms at rest, and is summed over 924 inequivalent k-points in r²SCAN, which the program refined. With G₁ and G₂ the perfect crystals' ballistic conductances, the specific resistance is 1/G − (1/G₁ + 1/G₂)/2, a formula that takes the arriving electrons' directions to be randomised. 1 fΩ m² is 10⁻¹⁵ Ω m². In r²SCAN, PBEsol, LAK and PBEsol+SOC we left out the program's second self-consistent run, at 300 K and on refined k-points.", "structure_found_by": "The clean boundary is flat, ordered and at 0 K. 573 trials on interatomic potentials, ranked by the learned potential PET-MAD, proposed its forms, at the crystal's own composition. r²SCAN relaxed the best in a periodic bicrystal, whose boundaries are about 13 Å apart, and this is the lowest that ended soundly, or the simplest that ties with it. It was then set between two perfect crystals at r²SCAN's lattice, which were held at the offset of that bicrystal's grains, and r²SCAN relaxed the 20 Å between them again, in a slab with about 7 Å or more of each.", "tests": "On 15 ordered grain boundaries in 11 conductors, 25 Å of each crystal in the slab changed the resistance by at most 0.5%. Relaxing a region about 10 Å thicker around each of those boundaries changed its resistance by at most 2%. As a second code, SIESTA with TBtrans repeated 200 of our smaller ordered boundaries in PBEsol, on the same structures and by the same formula. Of those, 95 had a guest, and 183 were drawn at random. It gave no result on 2 more. Our DFT code's whole resistance differed from SIESTA's by a median 1.3%, and by at most 20%.", "lab_check": "We found no usable measurement of the resistance of a boundary or fault in such a compound. On elemental metals' clean boundaries this method missed its lab check, as in earlier studies, since real polycrystals resisted up to several times as much.", "results": {"r²SCAN": {"specific_resistance_fOhm_m2": 10.5, "conductance_per_fOhm_m2": 0.07091, "perfect_crystal's_ballistic_conductance_per_fOhm_m2": 0.274, "percent_of_channels_reflected": 74.1, "program's_estimate_of_the_k_sum's_error_in_the_conductance_percent": 0.8}, "PBEsol": {"specific_resistance_fOhm_m2": 9.27, "conductance_per_fOhm_m2": 0.07984, "perfect_crystal's_ballistic_conductance_per_fOhm_m2": 0.307, "percent_of_channels_reflected": 74.0, "program's_estimate_of_the_k_sum's_error_in_the_conductance_percent": 0.8}, "LAK": {"specific_resistance_fOhm_m2": 11.9, "conductance_per_fOhm_m2": 0.0597, "perfect_crystal's_ballistic_conductance_per_fOhm_m2": 0.207, "percent_of_channels_reflected": 71.2, "program's_estimate_of_the_k_sum's_error_in_the_conductance_percent": 0.8}, "PBEsol+SOC": {"specific_resistance_fOhm_m2": 10.7, "conductance_per_fOhm_m2": 0.06976, "perfect_crystal's_ballistic_conductance_per_fOhm_m2": 0.278, "percent_of_channels_reflected": 74.9, "program's_estimate_of_the_k_sum's_error_in_the_conductance_percent": 0.8}}, "range_across_methods_as_percent_of_their_mean": 25.0, "resistivity_that_one_such_boundary_across_a_line_every_10_nm_would_add_uOhm_cm": {"r²SCAN": 105, "PBEsol": 92.7, "LAK": 119, "PBEsol+SOC": 107}, "copper_calculated_likewise": {"boundary": "Σ5 (210)[001] symmetric tilt boundary", "specific_resistance_fOhm_m2": {"r²SCAN": 0.142, "PBEsol": 0.14, "LAK": 0.146}, "this_boundary's_over_that": {"r²SCAN": 74, "PBEsol": 66, "LAK": 82}}, "the_boundary": {"about": "In r²SCAN, for the clean boundary in the periodic bicrystal. A bond joins unlike atoms within 2.75 Å. An atom is disturbed if its neighbours lie, as a root mean square, over a tenth of the shortest bond from their places in either grain.", "lattice_constants_A": [2.913, 2.913, 2.836], "energy_J_m2": 2.757, "excess_volume_A3_per_A2": -0.01, "repeat's_area_A2": 18.1, "the_boundary's_plane_is": "no mirror or glide plane", "disturbed_atoms_per_nm2": 44.3, "net_bonds_missing_per_nm2": 11.1, "shortest_distances_A": {"bicrystal": {"C–C": 1.47, "C–W": 2.12, "W–W": 2.76}, "bulk": {"C–C": 2.84, "C–W": 2.2, "W–W": 2.84}}}, "its_electrons": {"method": "r²SCAN", "percent_reflected_at_0.15_eV_below_the_Fermi_level_at_it_and_0.15_eV_above": [75, 74, 67], "least_and_most_Bader_charge_e": {"between_the_crystals": {"W": [1.08, 1.5], "C": [-1.51, -0.98]}, "in_the_lower_crystal": {"W": 1.49, "C": -1.49}}}, "structure": {"repeat_in_the_plane_A": [[2.9127, 0.0, 0.0], [-1.4563, 6.2071, 0.0]], "lower_crystal": {"fills_the_heights_below_A": 3.403, "vectors_A": [[-2.9127, 0.0, 0.0], [-1.4563, -6.2071, 0.0], [0.0, -2.591, 1.1524]], "atoms_A": [["W", 1.456, 6.719, 5.035], ["C", 0.0, 5.765, 6.38]]}, "atoms_between_A": [["W", 0.0, 3.102, 3.882], ["C", 1.456, 4.742, 4.075], ["W", 0.0, 0.512, 5.035], ["C", 1.456, 2.149, 5.229], ["W", 1.456, 4.128, 6.187], ["C", 0.0, 5.765, 6.379], ["W", 1.456, 1.537, 7.341], ["C", 0.0, 3.167, 7.536], ["W", 0.0, 5.155, 8.483], ["C", 0.0, 0.585, 8.698], ["W", 0.0, 2.556, 9.644], ["C", 1.456, 4.187, 9.807], ["W", 1.456, 6.174, 10.771], ["C", 1.456, 1.575, 11.111], ["W", 1.456, 3.636, 11.856], ["C", 0.0, 5.212, 12.199], ["W", 0.0, 1.558, 13.085], ["C", 1.456, -0.008, 13.282], ["W", 0.0, 4.126, 14.272], ["C", 1.456, 2.498, 14.432], ["W", 1.456, 0.511, 15.392], ["C", 1.456, 5.083, 15.599], ["W", 1.456, 3.099, 16.555], ["C", 0.0, 1.459, 16.74], ["W", 1.456, 5.694, 17.707], ["C", 0.0, 4.055, 17.899], ["W", 0.0, 2.078, 18.858], ["C", 1.456, 0.439, 19.049], ["W", 0.0, 4.668, 20.011], ["C", 1.456, 3.029, 20.203], ["W", 1.456, 1.052, 21.163], ["C", 1.456, 5.621, 21.355], ["W", 1.456, 3.643, 22.316], ["C", 0.0, 2.005, 22.509]], "upper_crystal": {"fills_the_heights_above_A": 22.987, "vectors_A": [[2.9127, 0.0, 0.0], [1.4563, 6.2071, 0.0], [0.0, 2.591, 1.1524]], "atoms_A": [["W", 0.0, -0.512, 17.705], ["C", 1.456, 0.442, 19.05]]}}, "run_times": ["r²SCAN relaxation between two leads, in our DFT code (58 atoms): 97 s on 32 vCPUs (AMD EPYC).", "r²SCAN transmission in our DFT code (122 atoms): 1,783 s on 32 vCPUs (Intel Xeon).", "PBEsol transmission in our DFT code (122 atoms): 1,227 s on 32 vCPUs (AMD EPYC 9755).", "LAK transmission in our DFT code (122 atoms): 924 s on 32 vCPUs (AMD EPYC).", "PBEsol+SOC transmission in our DFT code (122 atoms): 278 s on one H100."]}